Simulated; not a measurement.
{"formula": "CsBa2VCl8", "space_group": "P2/m", "property": "band gap", "method": {"name": "HSE06, without phonons or spin–orbit coupling", "program": "dft", "known_error": "In our tests on 44 magnetic insulators of 3d metals, HSE06 missed the measured gap, mostly an edge of absorption, by 0.7 eV on average, and was usually too wide."}, "notes": ["Excitations within a partly filled d shell can absorb light far below this gap.", "Coordinates of k are in the reciprocal axes of the conventional cell.", "The remaining notes are on the crystal's structure and ground state.", "r²SCAN+U+rVV10 can choose the wrong magnetic order, or give one to a crystal that really has none."], "caution": "The crystal's structure or ground state is in some doubt; see the notes after the results.", "structure": {"cell": {"a": 6.744, "b": 6.605, "c": 8.902, "beta": 111.77}, "sites": [["Cs", "1a", 0, 0, 0], ["Ba", "2n", 0.426, 0.5, 0.7218], ["V", "1g", 0.5, 0, 0.5], ["Cl", "2m", 0.431, 0, 0.7494], ["Cl", "2n", 0.2169, 0.5, 0.9573], ["Cl", "4o", 0.234, 0.2514, 0.3892]], "relaxed_in": "r²SCAN+U+rVV10 (U = 1 eV on V)", "starting_structure": "a calculated one from the Alexandria database"}, "values": {"band_gap_eV": 2.88, "gap_type": "direct", "valence_top_at": "Γ", "conduction_bottom_at": "Γ", "least_direct_gap_eV": 2.88, "sizes_of_the_largest_moments_within_atomic_spheres_μB": {"V": 1.74}}, "ground_state": {"method": "r²SCAN+U+rVV10", "program": "dft", "energy_above_hull_meV_per_atom": 64, "band_gap_eV": 1.5, "magnetic_order": "ferromagnetic", "kind_of_order_is_decided_in_this_method": false}, "notes_on_the_results": {"notes": ["Both edges belong to the majority spin.", "The valence bands are as high at the zone-boundary point k = (0, 0, 0.5), to within 0.01 eV.", "The remaining notes are on the crystal's structure and ground state.", "The magnetic order is undecided, since the lowest states are too close to rank with confidence.", "The gap depends on the order: in r²SCAN+U+rVV10 and on the same k-points, another state, with opposed spins and no net moment, has a gap that is 0.10 eV wider."]}, "run_times": {"this_property": ["HSE06 single point with band energies (12 atoms, 24 k-points, bands at 5 k-points, spin-polarised): 56 s on 16 vCPUs (Intel Xeon)."]}}